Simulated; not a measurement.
{"material": "amorphous SiO₂/largely crystalline HfO₂ with an oxide layer of 50% Al and 50% Bi", "family": "dipole layers between amorphous silica and largely crystalline hafnia", "design": {"dopant": "Bi", "codopant": "Al", "share": 50}, "added_cations_1e14_per_cm2": {"Al": 3.63, "Bi": 3.63}, "method": "Learned potentials made this structure. NEP89 quenched the two films, and PET-MAD relaxed them, and then, with every mass set to 25 u, melted the middle of the stack at 5000 K, held it at 3200 K for 4.5 ps, cooled it to 1400 K in 9 ps and then to 100 K, and relaxed it. r²SCAN at 500 eV (PAW, Γ point, dipole correction) then relaxed it for up to 12 steps, towards 0.12 eV/Å. Atoms tagged 0 stayed where the potentials put them, and those tagged 2 moved as one body. The undoped stacks' and crystalline oxides' values were calculated beforehand in the DFT code, with the same PAW files. A threshold shift is the vacuum step of a blank, which is the same stack with a layer of HfO₂, less this stack's.", "check_against_measurements": "This method missed its check: for six elements, differences between mean shifts were 0.32 V off, where 0.25 was allowed and predicting no change gives 0.44. That supports a large change's direction, and not its size. The other quantities are unchecked. Measured with Al alone, in other stacks: +40 mV for each 10¹⁴/cm² (Suarez-Segovia et al., IEEE Electron Device Letters), and +0.12 V for 0.56 nm of its oxide (Zheng et al., IEEE Transactions on Electron Devices, 2022). No measured shift was compared for Bi.", "limits": "There is no silicon channel, gate metal or fixed charge, and the layer was put at the interface by hand. The potentials have no explicit long-range electrostatics. PET-MAD's energies favour large dipoles more than r²SCAN's do, so it probably exaggerates differences between layers. The slab's free faces can set its gap. The melt's height is fixed by an assumed volume for each oxide, which the added thickness mostly repeats.", "note": "This is one small glass. Its step scatters from glass to glass by 0.6 to 1.2 V, depending on the layer, so only the mean of many is a prediction. A state's shares are as the DFT code divides it among the atoms, and another division would give other shares.", "zero_of_the_shifts": "The blank only adds HfO₂ to HfO₂, which should shift nothing, yet its vacuum step lies 0.26 ± 0.05 V from that of the stack with no layer, for an unknown cause. So the zero of these shifts is unsure by about that much, and those from the blank were mostly more negative than the measured ones.", "threshold_shift_of_all_cells_V": {"mean": -0.333, "standard_error": 0.073, "cells": 126, "mean_from_the_stack_with_no_layer": -0.07}, "r2SCAN": {"vacuum_step_hafnia_less_silica_eV": -2.357, "slab_gap_eV": 3.362, "highest_filled_state_shares": {"Si": 0.02, "O": 0.79, "Hf": 0.01, "Al": 0.01, "Bi": 0.16}, "lowest_empty_state_shares": {"Si": 0.0, "O": 0.44, "Hf": 0.55, "Al": 0.0, "Bi": 0.01}, "threshold_shift_V": 0.884, "largest_force_left_eV_per_angstrom": 0.103, "dopants": {"Al": {"effective_coordination_number": 3.86, "oxygen_bond_angstrom": 1.767, "share_of_its_oxygens_on_Si": 0.2, "share_of_its_oxygens_on_Hf": 0.6}, "Bi": {"effective_coordination_number": 3.3, "oxygen_bond_angstrom": 2.173, "share_of_its_oxygens_on_Si": 0.31, "share_of_its_oxygens_on_Hf": 0.46}}, "Si_O_Si_bridges": 44, "oxygens_on_one_Si": 8, "O_O_bonds": 0}, "structure_from_the_learned_potentials": {"cell_angstrom": [10.5, 10.5, 29.0], "elements": "Si Si O O O O O Si O O Si O O O Si O O O Si O O Si Si O O O O Si O O O O Si O Si O Si O Si O O O O O Si O Si Si Si O O Si Si O O O O O O Si O O O O O Si O Si Si O Si O O O O Hf O Hf Hf Hf O O O O O O Hf Hf Hf O O O Hf Hf Hf O O O O O Hf O O O O Hf Hf O O Hf O Hf O O O Hf Hf O O O Hf Hf O O Hf O Hf Hf O Hf O Hf O O O O O O O O O O O O O Al O O Bi O Al Bi O Al Bi O O Al O O O Bi O O", "tags": "00011101010000001100100100011011000111101101111110000000010110110001011022212212211211211212211211212222111122221212121212111122212211111111222211111111111111111111", "positions_angstrom": [[7.484, 8.54, 6.13], [7.099, 0.85, 6.119], [1.597, 6.34, 5.788], [7.929, 7.706, 15.546], [3.829, 2.434, 15.441], [8.427, 10.196, 11.437], [4.735, 9.194, 8.797], [2.649, 7.23, 11.04], [6.748, 2.186, 5.252], [0.286, 0.62, 10.824], [2.865, 2.581, 6.255], [6.34, 3.605, 7.363], [8.898, 7.745, 6.177], [1.711, 3.65, 5.818], [1.023, 4.974, 6.429], [5.766, 0.5, 7.018], [4.106, 6.461, 10.91], [7.692, 4.325, 12.066], [5.43, 6.338, 5.894], [4.28, 2.982, 5.615], [6.807, 1.871, 11.593], [6.027, 9.98, 8.269], [9.657, 0.68, 7.949], [9.793, 3.107, 11.172], [5.428, 6.012, 7.509], [2.886, 7.628, 7.745], [1.308, 4.886, 8.031], [5.382, 2.351, 14.981], [1.438, 6.389, 10.3], [9.919, 5.189, 6.238], [6.587, 0.174, 9.63], [10.109, 5.017, 12.992], [6.574, 5.019, 8.146], [10.076, 2.051, 8.743], [5.82, 3.424, 5.822], [1.612, 2.951, 10.002], [6.892, 0.276, 11.232], [5.159, 8.817, 14.99], [4.729, 5.052, 10.406], [6.456, 7.503, 5.464], [5.988, 9.94, 12.261], [9.424, 5.719, 10.485], [7.07, 8.876, 7.678], [2.292, 7.42, 12.58], [6.411, 3.325, 12.192], [6.217, 5.082, 9.7], [9.277, 4.58, 11.69], [4.943, 4.084, 16.994], [9.728, 9.869, 10.526], [3.097, 2.569, 7.854], [2.08, 8.963, 5.659], [1.762, 10.338, 6.489], [2.645, 7.499, 6.14], [8.332, 1.097, 7.139], [2.472, 10.2, 7.933], [7.482, 9.965, 5.318], [10.321, 6.966, 8.188], [2.683, 8.627, 10.178], [4.007, 6.961, 5.451], [10.444, 6.841, 9.85], [4.284, 5.286, 16.142], [2.395, 1.121, 5.734], [9.366, 9.98, 8.957], [3.625, 4.507, 9.38], [0.201, 0.15, 6.818], [9.241, 6.435, 7.067], [7.943, 5.784, 7.758], [0.21, 2.171, 10.24], [3.154, 8.936, 8.667], [10.182, 8.299, 10.641], [2.349, 3.752, 8.796], [5.884, 4.93, 5.166], [5.617, 4.192, 21.818], [5.62, 7.692, 21.811], [8.145, 0.698, 22.012], [6.016, 7.468, 19.388], [8.142, 7.696, 22.009], [4.361, 0.692, 23.395], [4.012, 0.278, 20.078], [9.61, 4.194, 23.407], [2.891, 7.689, 22.002], [3.005, 10.283, 16.076], [4.395, 6.091, 19.767], [0.37, 0.705, 21.813], [1.361, 1.553, 15.201], [8.3, 5.284, 17.064], [4.362, 4.19, 23.4], [0.9, 9.046, 16.725], [4.641, 9.393, 16.999], [5.651, 2.444, 23.775], [5.944, 3.195, 13.733], [0.366, 4.192, 21.824], [9.611, 7.695, 23.396], [2.644, 1.723, 16.957], [7.858, 4.537, 18.849], [3.211, 2.438, 23.829], [7.14, 5.908, 20.154], [4.323, 8.739, 19.13], [0.402, 9.447, 23.758], [1.793, 5.743, 14.899], [1.779, 9.443, 22.29], [0.368, 7.691, 21.813], [2.895, 0.695, 22.004], [3.212, 9.44, 23.816], [8.436, 7.652, 18.532], [0.387, 0.655, 19.649], [4.953, 3.892, 19.854], [3.862, 3.336, 17.976], [8.461, 5.95, 23.828], [9.614, 0.696, 23.398], [5.621, 0.702, 21.816], [1.775, 2.442, 22.303], [2.198, 5.531, 17.936], [5.65, 9.443, 23.762], [2.167, 9.876, 20.227], [7.027, 5.944, 22.3], [1.044, 4.27, 19.11], [8.142, 4.195, 22.021], [9.071, 1.192, 19.059], [3.212, 5.945, 23.826], [8.206, 9.953, 18.672], [7.029, 9.447, 22.299], [9.772, 5.153, 19.321], [1.314, 2.481, 20.072], [2.815, 7.185, 19.033], [1.266, 0.373, 17.876], [4.359, 7.689, 23.39], [1.774, 5.939, 22.303], [8.463, 9.446, 23.827], [10.076, 7.402, 19.846], [0.401, 5.947, 23.774], [7.027, 2.446, 22.305], [9.728, 9.393, 20.02], [6.813, 3.057, 19.89], [6.795, 9.285, 20.068], [5.72, 7.541, 17.36], [6.696, 10.134, 17.213], [6.047, 3.14, 16.259], [4.039, 2.235, 20.324], [1.53, 6.048, 20.238], [8.463, 2.445, 23.834], [5.65, 5.944, 23.767], [0.403, 2.442, 23.777], [2.891, 4.191, 22.018], [5.804, 0.804, 14.762], [8.851, 6.957, 16.845], [0.008, 7.266, 16.39], [5.897, 4.746, 18.158], [8.043, 10.355, 15.426], [2.947, 7.782, 16.962], [2.142, 0.082, 14.492], [0.561, 6.941, 13.771], [3.363, 0.034, 13.329], [2.684, 6.058, 16.31], [6.059, 6.897, 15.274], [5.058, 3.986, 11.569], [0.959, 8.03, 18.684], [4.976, 10.097, 13.664], [1.022, 3.148, 17.38], [0.933, 9.326, 14.755], [8.835, 1.792, 15.706], [10.404, 3.085, 15.419], [9.443, 9.706, 17.02], [4.114, 0.617, 18.126]]}, "structure_after_r2SCAN": {"cell_angstrom": [10.5, 10.5, 29.0], "elements": "Si Si O O O O O Si O O Si O O O Si O O O Si O O Si Si O O O O Si O O O O Si O Si O Si O Si O O O O O Si O Si Si Si O O Si Si O O O O O O Si O O O O O Si O Si Si O Si O O O O Hf O Hf Hf Hf O O O O O O Hf Hf Hf O O O Hf Hf Hf O O O O O Hf O O O O Hf Hf O O Hf O Hf O O O Hf Hf O O O Hf Hf O O Hf O Hf Hf O Hf O Hf O O O O O O O O O O O O O Al O O Bi O Al Bi O Al Bi O O Al O O O Bi O O", "tags": "00011101010000001100100100011011000111101101111110000000010110110001011022212212211211211212211211212222111122221212121212111122212211111111222211111111111111111111", "positions_angstrom": [[7.484, 8.54, 6.13], [7.099, 0.85, 6.119], [1.597, 6.34, 5.788], [8.064, 7.858, 15.378], [3.936, 2.587, 15.302], [8.482, 10.246, 11.416], [4.735, 9.194, 8.797], [2.673, 7.246, 11.027], [6.748, 2.186, 5.252], [0.341, 0.616, 10.803], [2.865, 2.581, 6.255], [6.34, 3.605, 7.363], [8.898, 7.745, 6.177], [1.711, 3.65, 5.818], [1.023, 4.974, 6.429], [5.766, 0.5, 7.018], [4.13, 6.476, 10.905], [7.733, 4.379, 11.965], [5.43, 6.338, 5.894], [4.28, 2.982, 5.615], [6.856, 1.921, 11.504], [6.027, 9.98, 8.269], [9.657, 0.68, 7.949], [9.839, 3.099, 11.19], [5.428, 6.012, 7.509], [2.886, 7.628, 7.745], [1.308, 4.886, 8.031], [5.493, 2.428, 14.9], [1.465, 6.4, 10.302], [9.919, 5.189, 6.238], [6.628, 0.193, 9.593], [10.124, 5.042, 12.976], [6.574, 5.019, 8.146], [10.076, 2.051, 8.743], [5.82, 3.424, 5.822], [1.63, 2.954, 9.999], [6.954, 0.321, 11.176], [5.223, 8.883, 14.831], [4.731, 5.056, 10.401], [6.456, 7.503, 5.464], [6.059, 9.986, 12.201], [9.474, 5.712, 10.455], [7.07, 8.876, 7.678], [2.336, 7.461, 12.569], [6.474, 3.368, 12.115], [6.214, 5.081, 9.696], [9.327, 4.588, 11.653], [5.073, 4.209, 16.849], [9.775, 9.874, 10.512], [3.097, 2.569, 7.854], [2.08, 8.963, 5.659], [1.762, 10.338, 6.489], [2.645, 7.499, 6.14], [8.332, 1.097, 7.139], [2.472, 10.2, 7.933], [7.482, 9.965, 5.318], [10.321, 6.966, 8.188], [2.682, 8.644, 10.177], [4.007, 6.961, 5.451], [10.474, 6.849, 9.838], [4.443, 5.411, 15.966], [2.395, 1.121, 5.734], [9.392, 9.974, 8.953], [3.626, 4.514, 9.382], [0.201, 0.15, 6.818], [9.241, 6.435, 7.067], [7.943, 5.784, 7.758], [0.237, 2.168, 10.229], [3.154, 8.936, 8.667], [10.208, 8.3, 10.642], [2.356, 3.755, 8.788], [5.884, 4.93, 5.166], [5.789, 4.374, 21.629], [5.792, 7.875, 21.622], [8.317, 0.881, 21.823], [6.185, 7.638, 19.193], [8.314, 7.879, 21.82], [4.533, 0.874, 23.206], [4.172, 0.459, 19.874], [9.782, 4.377, 23.218], [3.063, 7.871, 21.813], [3.083, 10.412, 15.907], [4.556, 6.264, 19.595], [0.542, 0.887, 21.625], [1.471, 1.728, 15.035], [8.427, 5.441, 16.886], [4.534, 4.372, 23.212], [1.033, 9.214, 16.544], [4.782, 9.554, 16.798], [5.823, 2.626, 23.586], [6.135, 3.241, 13.684], [0.538, 4.375, 21.635], [9.783, 7.878, 23.207], [2.732, 1.89, 16.786], [8.021, 4.673, 18.672], [3.383, 2.62, 23.641], [7.304, 6.073, 19.965], [4.48, 8.911, 18.935], [0.574, 9.629, 23.569], [1.848, 5.762, 14.816], [1.951, 9.625, 22.102], [0.541, 7.873, 21.624], [3.067, 0.878, 21.816], [3.384, 9.622, 23.627], [8.577, 7.821, 18.357], [0.528, 0.839, 19.47], [5.108, 4.07, 19.686], [3.969, 3.506, 17.835], [8.633, 6.133, 23.64], [9.786, 0.878, 23.21], [5.794, 0.885, 21.627], [1.947, 2.625, 22.115], [2.364, 5.684, 17.778], [5.822, 9.626, 23.574], [2.331, 10.055, 20.04], [7.199, 6.127, 22.112], [1.206, 4.439, 18.943], [8.314, 4.378, 21.832], [9.224, 1.386, 18.862], [3.384, 6.127, 23.638], [8.352, 10.145, 18.478], [7.201, 9.629, 22.11], [9.929, 5.323, 19.126], [1.484, 2.643, 19.901], [2.98, 7.355, 18.846], [1.378, 0.519, 17.701], [4.532, 7.872, 23.202], [1.946, 6.122, 22.114], [8.636, 9.628, 23.638], [10.235, 7.586, 19.659], [0.573, 6.129, 23.586], [7.199, 2.628, 22.117], [9.882, 9.572, 19.824], [6.97, 3.216, 19.745], [6.952, 9.469, 19.881], [5.867, 7.688, 17.187], [6.841, 10.274, 17.033], [6.16, 3.194, 16.188], [4.201, 2.408, 20.162], [1.691, 6.227, 20.06], [8.635, 2.627, 23.646], [5.822, 6.126, 23.578], [0.575, 2.624, 23.589], [3.063, 4.374, 21.829], [5.834, 0.856, 14.711], [8.981, 7.115, 16.684], [0.142, 7.415, 16.243], [6.049, 4.888, 17.994], [8.182, 10.474, 15.224], [3.101, 7.901, 16.772], [2.211, 0.236, 14.32], [0.602, 6.975, 13.714], [3.436, 0.173, 13.167], [2.829, 6.173, 16.144], [6.211, 6.999, 15.105], [5.072, 4.007, 11.582], [1.125, 8.207, 18.51], [5.016, 10.19, 13.556], [1.121, 3.305, 17.241], [0.987, 9.493, 14.588], [8.93, 1.922, 15.465], [10.488, 3.254, 15.242], [9.573, 9.867, 16.834], [4.234, 0.79, 17.929]]}, "run_times": ["melt and quench of 2 cells with the learned potential PET-MAD, 64 runs (164 atoms): 3,528 to 5,524 s each on 4 vCPUs (AMD EPYC).", "r²SCAN relaxation, 128 runs (164 atoms): 132 to 892 s each on 16 vCPUs (AMD EPYC, Intel Xeon).", "HSE06 single point, 4 runs (164 atoms): 434 to 742 s each on 16 vCPUs (AMD EPYC, Intel Xeon)."]}